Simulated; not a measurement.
{"step": "CH* → C* + H*", "face": "Mo(110)", "about": "Part of a network of reactions for the thermal atomic layer deposition of Mo on itself. The slab was cut from the crystal at rev-vdW-DF2's lattice (a = 3.149 Å), and is 6.7 Å thick, with its lowest 50% of atoms held. In rev-vdW-DF2's tests of this slab with Cl, CO and an adatom, a finer k-mesh than the energies' moved an energy of adsorption by up to 0.03 eV (1.5%), a wider cell (where the site was the same) by 0.02 eV (0.8%), and more held layers by 0.02 eV (0.9%), where the percentages are of those energies' mean size. ", "method": "Plane-wave PAW DFT in our DFT code. rev-vdW-DF2 made the structures and vibrations, from starts that learned potentials proposed, and r²SCAN+rVV10, optB88-vdW and RPBE are single points on those structures. optB88-vdW is close kin to rev-vdW-DF2, so their agreement shows little, and RPBE has no dispersion, so it binds large fragments too weakly. A star marks what is adsorbed. Each fragment is alone in its cell on a clean face, where a film that grows is crowded and rough. Energies are electronic, with no zero-point energy unless they say so. The slab is Mo64, with its lowest 32 atoms held, in a cell of 1.12 nm² by 22.5 Å, with a dipole correction. Its k-mesh is 2×2 shifted for structures and 3×3 for energies, which are extrapolated from a Gaussian smearing of 0.2 eV. Each energy had a search for lower electronic states. rev-vdW-DF2's also tested for a magnet, and the other methods have spin only where it found one. Wavenumbers are with the slab held still, so by the reduced mass the stretch of a bond to one of its atoms is too low, by up to about half where that atom is much the lighter. Reactants and products are each at their lowest found, and apart, from runs that aren't among those timed here. Atoms count as bonded within 1.22 times the sum of their covalent radii plus 0.1 Å, and hollows of different stacking aren't told apart.", "search": "The learned potential PET-MAD began 18 scans and 40 guesses with the bonds half made, and refined the lowest, which it also tried at 24 other places. Another learned potential climbed from 32 copies of the lowest tops. DFT tried 3 of the lowest paths, and a lower one may exist. Moves between sites and conformers are taken to be faster than the step. One calculator jumped between all these structures, which is the likely cause of any warning on its trajectory's energy.", "known_errors": ["Against 15 barriers of small molecules on Ru, Rh, Ir and NiAl, derived from measurements (three are those of functionals that match molecular beams, one of them RPBE), the mean absolute error was 0.41 eV (46% of the mean size) in rev-vdW-DF2, 0.50 (55%) in r²SCAN+rVV10, 0.35 (39%) in optB88-vdW and 0.16 (18%) in RPBE. On average rev-vdW-DF2 put the 7 from the gas 0.56 eV (77%) too low, the 5 splittings on the surface 0.29 eV (31%) too low and the 3 recombinations 0.28 eV (22%) too high. In rev-vdW-DF2, 29 differences between them of over 0.2 eV (0.87 on average) were 58% off, and 86% had the right sign. So rev-vdW-DF2 missed our pass mark (0.2 eV and 25%, with differences under 50% off and 85% right in sign). RPBE met it. Trends between faces are barely tested. No measured case had a halogen, a precursor or a large ligand, or was on Mo or a silicide.", "A random 162 steps were searched again on PET-MAD alone, about three times as hard and from another seed. In rev-vdW-DF2 its top was over 0.1 eV lower (about 14% of a typical barrier) in 24, and that much higher in 11. Only 10 of the lower ones were converged saddles that lead to the products, and those were at most 0.5 eV lower.", "As a test of the program alone, VASP made r²SCAN+rVV10 single points on the same structures for 1099 steps of smaller fragments without spin. Its barriers differed from our DFT code's by a mean 0.004 eV (0.6% of their mean size), and by at most 0.03."], "outcome": "The top is a saddle that was converged on DFT's forces, with a negative curvature along its mode. DFT relaxations from its two sides gave the structures before and after it. Those could stop at 0.05 eV/Å, so either may be a shelf and no true minimum.", "top_above_the_reactants_eV": {"rev-vdW-DF2": 1.11, "r²SCAN+rVV10": 1.18, "optB88-vdW": 1.17, "RPBE": 1.24, "range": "0.13 eV, 11% of their mean size (0.07 eV without RPBE)"}, "reaction_energy_eV": {"rev-vdW-DF2": -0.01, "r²SCAN+rVV10": -0.03, "optB88-vdW": 0.04, "RPBE": 0.16, "range": "0.19 eV, of values near zero (0.07 eV without RPBE)", "signs": "too near zero to tell"}, "rates": {"about": "By transition-state theory, at kT/h over the highest in free energy of the top and the two sides, with no tunnelling, diffusion or count of equivalent paths. Where two fragments meet, a constant is per site, and is to be multiplied by both coverages. The adsorbate's atoms vibrate harmonically on a rigid slab, with imaginary modes and those under 50 cm⁻¹ raised to that, which understates the entropy of what is loosely bound.", "°C": [200, 300, 400], "forward": {"rev-vdW-DF2_zero_point_change_to_the_top_eV": -0.12, "rev-vdW-DF2_prefactor_over_the_top_at_300_°C_per_s": "6.7e+12", "log10_rate_constant_per_s": {"rev-vdW-DF2": [2.3, 4.2, 5.5], "r²SCAN+rVV10": [1.5, 3.5, 4.9], "optB88-vdW": [1.6, 3.6, 5.0], "RPBE": [0.9, 3.0, 4.5], "range": [1.4, 1.2, 1.0], "range_without_RPBE": [0.8, 0.7, 0.6]}}, "backward": {"rev-vdW-DF2_zero_point_change_to_the_top_eV": -0.05, "rev-vdW-DF2_prefactor_over_the_top_at_300_°C_per_s": "1.0e+13", "log10_rate_constant_per_s": {"rev-vdW-DF2": [1.5, 3.6, 5.0], "r²SCAN+rVV10": [0.5, 2.7, 4.3], "optB88-vdW": [1.4, 3.5, 5.0], "RPBE": [1.9, 3.9, 5.3], "range": [1.4, 1.2, 1.0], "range_without_RPBE": [1.0, 0.9, 0.7]}}}, "in_rev-vdW-DF2": {"apart": {"CH*": "C to 4 Mo", "C*": "C to 5 Mo", "H*": "H to 3 Mo"}, "along_the_path": {"before": {"eV_against_the_top_on_the_structures_mesh": -1.07, "parting_C1–H2_Å": 1.1, "bonded": "C to 4 Mo"}, "top": {"eV_against_the_top_on_the_structures_mesh": 0.0, "parting_C1–H2_Å": 1.53, "bonded": "C to 4 Mo; H to 2 Mo"}, "after": {"eV_against_the_top_on_the_structures_mesh": -1.21, "parting_C1–H2_Å": 3.54, "bonded": "C to 5 Mo; H to 3 Mo"}}, "at_the_top": {"bonds_to_the_slab_Å": {"C1–Mo(s)": [2.0, 2.02, 2.2, 2.25], "H2–Mo(s)": [1.93, 2.0]}, "bader_charge_e": -1.29, "bader_charges_e": {"C1": -1.13, "H2": -0.16}, "work_function_eV": {"clean": 4.84, "with_it": 4.88}, "d_band_centre_of_the_bonded_atoms_when_clean_eV": -0.21, "largest_move_of_a_slab_atom_Å": 0.33, "wavenumbers_cm-1": "977i 329 412 661 882 1182", "structure_Å": "C1 0.00 0.00 0.71; H2 0.27 -1.34 1.40; Mo(s) -1.10 -1.56 0.05; Mo(s) -1.72 1.19 0.04; Mo(s) 1.75 -1.25 0.05; Mo(s) 1.11 1.52 0.04"}}, "run_times": ["a search for a fragment's poses with the learned potential PET-MAD (66 atoms): 46 s on 16 vCPUs (AMD EPYC).", "a search for a step's saddles with the learned potential PET-MAD (66 atoms): 127 s on 16 vCPUs (AMD EPYC).", "rev-vdW-DF2 search for a saddle and its ends in our DFT code, with the learned potential PET-MAD choosing the steps, 2 runs (66 atoms): 406 to 511 s each on 16 vCPUs (AMD EPYC).", "rev-vdW-DF2 relaxation of a slab in our DFT code (64 atoms): 29 s on 16 vCPUs (AMD EPYC).", "rev-vdW-DF2 single point on a slab in our DFT code, with a search for lower electronic states, 3 runs (64 to 66 atoms): 19 to 268 s each on 16 vCPUs (AMD EPYC).", "r²SCAN+rVV10 single point on a slab in our DFT code, with a search for lower electronic states, 2 runs (64 to 66 atoms): 103 to 123 s each on 16 vCPUs (AMD EPYC).", "optB88-vdW single point on a slab in our DFT code, with a search for lower electronic states, 2 runs (64 to 66 atoms): 37 to 41 s each on 16 vCPUs (AMD EPYC).", "RPBE single point on a slab in our DFT code, with a search for lower electronic states, 2 runs (64 to 66 atoms): 32 to 35 s each on 16 vCPUs (AMD EPYC).", "searches for saddles and their ends with a learned potential, and not DFT (66 atoms): 19 s on one shared H100.", "rev-vdW-DF2 force constants of an adsorbate by finite differences in our DFT code (66 atoms): 131 s on 16 vCPUs (AMD EPYC)."]}